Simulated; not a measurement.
{"subject": "Diffusion of one Pd adatom on Pd(100)", "series": ["Adatoms on Pd(100), in which the adatom changes", "Pd adatoms on metals' fcc (100) faces, in which the substrate's metal changes", "Metals' own adatoms on metals' fcc (100) faces, in which the metal changes"], "substrate": "The cell has Pd₈₀ and one adatom, in 10.96 × 10.96 Å at 90°, and is 23.2 Å high. It was cut from the fcc crystal (a = 3.875 Å in PBEsol), with close-packed rows along x, and its lowest 32 atoms are held. The clean slab was relaxed in each semilocal method, also from one random shake, which found nothing lower by over 0.02 eV. No other reconstruction was tried, whatever the real face does.", "method": {"PBEsol": "Plane-wave PAW in the DFT code, with a cutoff of 420 eV (the middle of a smooth one), 3 × 3 k-points centred on Γ, Gaussian smearing of 0.15 eV extrapolated to zero, and a dipole correction. Sites and saddles were run without spin, unless a test of each found a lower magnetic state. Each site and saddle is converged to 0.03 eV/Å on DFT's own forces, and each saddle's DFT curvature along its path is negative or nearly zero, unless a doubt says otherwise. Forces had an SCF tolerance of 1e-6 eV an atom, which is looser than the default. Each energy had the default, and the program's search for lower electronic states. In a magnetic slab that search keeps the order of the slab's moments.", "r²SCAN+rVV10": "Converged in the same way at its own lattice constant (+0.4%), with a cutoff of 450 eV. Its points began at PBEsol's, and it had no search of its own for other sites or paths.", "RPBE": "Converged in the same way at its own lattice constant (+2.7%), with a cutoff of 420 eV. Its points began at PBEsol's, and it had no search of its own for other sites or paths.", "search": "The learned potential PET-MAD-S v1.6.0, corrected to this case's 13 PBEsol points, proposed the structures. From 5 unlike places it found 1 site and traced 1 path between sites, and 2 exchanges with one surface atom, of which DFT followed the lowest if it came within about 0.6 eV of the hops. Every energy here is DFT's, but which sites a saddle joins, and the stability of each point in other directions, rest on that corrected potential.", "left_out": "The energies have no zero-point or thermal part, and no spin–orbit coupling. The cell is neutral, and the surface has no defects but those named."}, "known_errors": ["Against 87 measured barriers on flat faces, mostly of metals, r²SCAN+rVV10's median error is 26% (0.08 eV), more often too high than too low, which misses our mark of 20%. Between cases that share an adatom or a substrate and differ by over 0.1 eV, it has the right order in 169 of 186 pairs, with a mean error of 47% of the mean difference. The measurements have errors too, and those of different laboratories sometimes differ severalfold. On the 67 that all three have, the median errors are 25% in r²SCAN+rVV10, 26% in PBEsol and 19% in RPBE.", "Against 26 measured adsorption energies of metal atoms, nearly all on metals, r²SCAN+rVV10's median error is 26% (0.53 eV; always guessing the measured median gives 15%), and it binds too strongly in 21. That misses our mark of 10%.", "A harder search from other starts, begun on another potential, was made for 24 random cases of this sort. It changed none of 31 barriers by over 0.03 eV, and 2 more had a value in only one of the searches. Rearranged structures are only met by chance, and it met one over 0.1 eV below the usual search's lowest in 1 of those cases. In one its lowest site was 1.6 eV (20%) higher.", "In 15 random cases on flat metals, two more layers with a finer k-mesh and more vacuum changed barriers by a mean of 0.01 eV (2% of their mean size) and at most 0.03 eV, and adsorption energies by a mean of 0.04 eV (1% or less of their mean size) and at most 0.14 eV. In 1 case the larger cell gave no barrier. In one more the two cells' lowest sites were unlike structures, 2.8 eV apart.", "In 11 random cases on flat metals, a wider cell changed barriers by a mean of 0.01 eV (3% of their mean size) and at most 0.07 eV, and adsorption energies by a mean of 0.04 eV (1% of their mean size) and at most 0.11 eV. In one more the two cells' lowest sites were unlike structures, 1.1 eV apart."], "meanings": "An adsorption energy is from the clean slab and the free atom, and is negative where the atom binds. A barrier for hopping is the highest saddle on the lowest route that was found from the adatom's lowest site to a copy of it, less that site's energy. A structure counts as rearranged, and not as a site, if an atom of the slab has left its place, or if the adatom lies over 2 Å below where it would touch the slab from above (by covalent radii). In an exchange the adatom takes a surface atom's place, and that atom becomes the adatom. Its barrier also counts from the lowest site.", "doubts": ["Some of these results are doubtful; see the notes after them."], "energies_eV": {"barrier for hopping, in the easiest direction": {"PBEsol": 0.832, "r²SCAN+rVV10": 0.818, "RPBE": 0.659}, "barrier for exchange with a surface atom": {"PBEsol": 0.934, "r²SCAN+rVV10": 1.001, "RPBE": 0.843}, "adsorption energy": {"PBEsol": -3.772, "r²SCAN+rVV10": -3.782, "RPBE": -2.627}}, "agreement_between_methods": ["The barrier for hopping spans 0.173 eV among these 3 methods, or 22% of their mean size.", "The adsorption energy spans 1.155 eV among these 3 methods, or 34% of their mean size.", "Of the easiest hop and exchange, the easiest hop is lower in PBEsol, r²SCAN+rVV10 and RPBE.", "They agree on the sign of each energy that more than one of them gives."], "rates_per_second": {"about": "At 25, 100, 250 and 400 °C, for crossing one copy of that saddle from the site that its barrier counts from, by transition-state theory with no tunnelling or recrossing. Every method takes PBEsol's prefactors, which treat the adatom alone, on a held slab, as a quantum harmonic oscillator. The prefactors haven't been checked against measurements, and an error of 0.1 eV in a barrier changes a rate 49-fold at 25 °C and 5.6-fold at 400 °C.", "hopping, in the easiest direction": {"prefactor": "2.9e12, 2.9e12, 2.8e12, 2.8e12 (from vibrations of 3.2, 3.2 and 4.4 THz at the site, and 3.4 and 4.7 THz across the saddle)", "PBEsol": "2.5e-2, 1.7e1, 2.7e4, 1.7e6", "r²SCAN+rVV10": "4.3e-2, 2.6e1, 3.8e4, 2.1e6", "RPBE": "2.1e1, 3.6e3, 1.3e6, 3.3e7", "fastest_over_slowest": "8.4e2, 2.2e2, 46, 20"}, "exchange with a surface atom": {"prefactor": "2.9e12, 2.9e12, 2.8e12, 2.8e12 (assumed to be that for hopping in the easiest direction, so these rates may be tenfold off or more)", "PBEsol": "4.7e-4, 6.9e-1, 2.9e3, 2.9e5", "r²SCAN+rVV10": "3.4e-5, 8.6e-2, 6.5e2, 9.1e4", "RPBE": "1.6e-2, 1.2e1, 2.2e4, 1.4e6", "fastest_over_slowest": "4.7e2, 1.4e2, 33, 15"}}, "routes_in_PBEsol": {"barrier for hopping, in the easiest direction": "Routes of this height span the whole plane. On the corrected potential one of them has 1 move, of 2.7 Å, and advances by (0.0, 2.7) Å.", "barrier for exchange with a surface atom": "On the corrected potential the Pd atom that is pushed out ends 3.9 Å from where the adatom was."}, "sites_and_saddles_in_PBEsol": {"lowest site": {"place": "a fourfold hollow", "nearest_neighbours_A": "4 Pd at 2.60", "height_over_the_clean_slab's_outermost_atom_A": 1.66, "most_displaced_atom_of_the_slab": "Pd, by 0.07 Å", "adatom's_Bader_charge_e": 0.0, "adatom's_Hirshfeld_moment_muB": 0.0, "change_in_the_work_function_eV": -0.18, "atoms_around_the_adatom_A": "Pd 0.00 0.00 0.00; Pd -1.42 1.42 -1.65; Pd 1.42 1.42 -1.65; Pd 1.42 -1.42 -1.65; Pd -1.42 -1.42 -1.65; Pd 0.00 0.00 -3.53"}, "saddle of the hop": {"energy_over_the_lowest_site_eV": 0.832, "place": "a bridge", "nearest_neighbours_A": "2 Pd at 2.48", "height_over_the_clean_slab's_outermost_atom_A": 1.9, "most_displaced_atom_of_the_slab": "Pd, by 0.15 Å", "adatom's_Bader_charge_e": 0.02, "adatom's_Hirshfeld_moment_muB": 0.0, "change_in_the_work_function_eV": -0.23, "adatom's_rough_share_of_the_motion_along_the_path": 0.94, "atoms_around_the_adatom_A": "Pd 0.00 0.00 0.00; Pd 1.50 0.00 -1.97; Pd -1.50 0.00 -1.97; Pd 1.37 -2.71 -1.86; Pd 1.37 2.71 -1.86; Pd -1.37 -2.71 -1.86; Pd -1.37 2.71 -1.86; Pd 0.00 1.37 -3.80; Pd 0.00 -1.37 -3.80"}, "saddle of the exchange": {"energy_over_the_lowest_site_eV": 0.934, "nearest_neighbours_A": "1 Pd at 2.45, 2 Pd at 2.47, 1 Pd at 2.76, 1 Pd at 2.82", "height_over_the_clean_slab's_outermost_atom_A": 0.95, "most_displaced_atom_of_the_slab": "Pd, by 1.55 Å, with its neighbours 1 Pd at 2.45, 1 Pd at 2.47, 1 Pd at 2.48, 1 Pd at 2.76, 1 Pd at 2.82 Å", "adatom's_Bader_charge_e": -0.01, "adatom's_Hirshfeld_moment_muB": 0.0, "change_in_the_work_function_eV": 0.01, "adatom's_rough_share_of_the_motion_along_the_path": 0.46, "atoms_around_the_adatom_A": "Pd 0.00 0.00 0.00; Pd -1.73 -1.74 0.00; Pd 2.06 -0.98 -0.96; Pd -0.98 2.06 -0.96; Pd 1.84 1.85 -0.89; Pd 0.46 0.46 -2.74; Pd -2.23 0.49 -2.76; Pd 0.50 -2.23 -2.76; Pd -0.75 -3.80 -0.95; Pd -3.80 -0.75 -0.95; Pd -2.20 -2.20 -2.74"}}, "clean_surface": {"work_function_eV": {"PBEsol": 5.24, "r²SCAN+rVV10": 5.14, "RPBE": 4.89}, "top_layer's_d_band_centre_from_the_Fermi_level_eV": {"PBEsol": {"Pd": -1.73}}, "largest_Hirshfeld_moment_of_an_atom_muB": {"PBEsol": 0.0, "r²SCAN+rVV10": 0.47, "RPBE": 0.32}}, "free_atom": {"moment_muB": {"PBEsol": 0.0, "r²SCAN+rVV10": 0.0, "RPBE": 0.0}}, "notes_on_the_results": {"doubts": ["The clean slab is magnetic in r²SCAN+rVV10 (up to 0.47 μB on an atom) and RPBE (up to 0.32 μB on an atom), but not in PBEsol. That magnetism may be an error of the functional, which its values then carry."]}, "run_times": ["r²SCAN+rVV10 relaxation of a bulk metal in the DFT code (1 atoms): 9 s on 8 vCPUs (AMD EPYC).", "r²SCAN+rVV10 relaxation of a clean slab (80 atoms): 1,175 s on 16 vCPUs (AMD EPYC).", "PBEsol relaxation of a bulk metal in the DFT code (1 atoms): 7 s on 8 vCPUs (AMD EPYC).", "PBEsol relaxation of a clean slab, 2 runs (80 atoms): 53 to 284 s each on 16 vCPUs (AMD EPYC).", "search for sites and paths on the learned potential PET-MAD-S v1.6.0 (81 atoms): 148 s on 8 vCPUs (AMD EPYC).", "PBEsol single points that steer the search in the DFT code, 4 runs (81 atoms): 77 to 171 s each on 16 vCPUs (AMD EPYC).", "search for sites and paths on the learned potential PET-MAD-S v1.6.0, corrected to the DFT points so far, 5 runs (81 atoms): 142 to 292 s each on 8 vCPUs (AMD EPYC, Intel Xeon).", "PBEsol points that settle a minimum, and its search for lower states, in the DFT code (81 atoms): 315 s on 16 vCPUs (AMD EPYC).", "PBEsol points that settle a saddle, and its search for lower states, in the DFT code, 2 runs (81 atoms): 300 to 307 s each on 16 vCPUs (AMD EPYC).", "PBEsol single point of a clean slab, with the search for lower states, in the DFT code (80 atoms): 264 s on 16 vCPUs (AMD EPYC).", "PBEsol states of a free atom in the DFT code (1 atoms): 14 s on 8 vCPUs (AMD EPYC).", "PBEsol single points for the adatom's vibrations in the DFT code, 2 runs (81 atoms): 141 to 184 s each on 16 vCPUs (AMD EPYC).", "r²SCAN+rVV10 single point of a clean slab, with the search for lower states, in the DFT code (80 atoms): 378 s on 16 vCPUs (AMD EPYC).", "r²SCAN+rVV10 states of a free atom in the DFT code (1 atoms): 108 s on 8 vCPUs (AMD EPYC).", "r²SCAN+rVV10 points that settle a minimum, and its search for lower states, in the DFT code (81 atoms): 452 s on 16 vCPUs (AMD EPYC).", "r²SCAN+rVV10 points that settle a saddle, and its search for lower states, in the DFT code, 2 runs (81 atoms): 451 to 489 s each on 16 vCPUs (AMD EPYC).", "RPBE relaxation of a bulk metal in the DFT code (1 atoms): 12 s on 8 vCPUs (AMD EPYC).", "RPBE relaxation of a clean slab, 2 runs (80 atoms): 61 to 484 s each on 16 vCPUs (AMD EPYC).", "RPBE single point of a clean slab, with the search for lower states, in the DFT code (80 atoms): 442 s on 16 vCPUs (AMD EPYC).", "RPBE states of a free atom in the DFT code (1 atoms): 18 s on 8 vCPUs (AMD EPYC).", "RPBE points that settle a minimum, and its search for lower states, in the DFT code (81 atoms): 484 s on 16 vCPUs (AMD EPYC).", "RPBE points that settle a saddle, and its search for lower states, in the DFT code, 2 runs (81 atoms): 415 to 469 s each on 16 vCPUs (AMD EPYC)."]}